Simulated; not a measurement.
{"formula": "Ba2PdZn3", "space_group": "Fmmm", "property": "electric field gradients and quadrupole couplings", "method": {"name": "r²SCAN", "program": "our DFT code", "known_error": "In our tests on 74 crystals, 83 quadrupole couplings of various elements lay typically 10% from the measured ones, and within 25% four times in five, though small ones can be far off."}, "notes": ["The gradients are for atoms at rest. Vzz is the tensor's principal value of largest size. A coupling is the size of eQVzz/h, for the isotope's tabulated quadrupole moment Q (Stone, IAEA, INDC(NDS)-0833, 2021). A site's number counts its element's sites in the structure's order.", "The gradient at Pd is what is left of large parts that cancel. In our repeats of gradients over 0.3 × 10²¹ V/m² that passed our other checks, our DFT code's and VASP's sizes differed by over a quarter at 3 of 36 sites of Pd and 12 of 55 of Pt."], "caution": "Some of these results are doubtful; see the notes after them.", "values": {"sites": {"Ba1": {"Vzz_1e21_V_per_m2": -6.79, "asymmetry": 0.42, "isotope": "137Ba", "quadrupole_coupling_size_MHz": 38.8, "highest_NQR_line_MHz": 19.9}, "Ba2": {"Vzz_1e21_V_per_m2": -4.73, "asymmetry": 0.26, "isotope": "137Ba", "quadrupole_coupling_size_MHz": 27.0, "highest_NQR_line_MHz": 13.6}, "Pd": {"Vzz_1e21_V_per_m2": 6.9, "asymmetry": 0.31, "isotope": "105Pd", "quadrupole_coupling_size_MHz": 110, "highest_NQR_line_MHz": 32.4}, "Zn1": {"Vzz_1e21_V_per_m2": 8.01, "asymmetry": 0.13, "Vzz_axis": "along a", "isotope": "67Zn", "quadrupole_coupling_size_MHz": 23.6, "highest_NQR_line_MHz": 7.07}, "Zn2": {"Vzz_1e21_V_per_m2": 6.81, "asymmetry": 0.11, "Vzz_axis": "along a", "isotope": "67Zn", "quadrupole_coupling_size_MHz": 20.1, "highest_NQR_line_MHz": 6.01}}}, "structure": {"cell": {"a": 9.14, "b": 9.198, "c": 15.636}, "sites": [["Ba", "8f", 0.25, 0.25, 0.25], ["Ba", "8g", 0.2441, 0, 0], ["Pd", "8i", 0, 0, 0.165], ["Zn", "8i", 0, 0, 0.33], ["Zn", "16m", 0, 0.2472, 0.085]], "relaxed_in": "r²SCAN", "starting_structure": "a calculated one from the Alexandria database"}, "ground_state": {"method": "r²SCAN", "program": "our DFT code", "energy_above_hull_meV_per_atom": 39, "magnetic_order": "none"}, "notes_on_the_results": {"notes": ["At Ba1, Ba2 and Pd, a coarser mesh of k-points may change the gradient by up to a quarter, or by 0.04 × 10²¹ V/m² where it is small."]}, "run_times": {"this_property": ["Our DFT code, r²SCAN single point with electric field gradients (12 atoms, 576 k-points): 19 s on 16 vCPUs (AMD EPYC).", "Our DFT code, r²SCAN single point with electric field gradients (12 atoms, 256 k-points): 36 s on 4 vCPUs (AMD EPYC).", "Together these used 7.5 vCPU-minutes."]}}